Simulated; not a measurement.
{"formula": "ZnSb2O4", "space_group": "P4_2/mbc", "property": "point defect", "of": {"defect": "Sn on Sb's site"}, "method": {"name": "r²SCAN supercell at one k-point, searched from several starting structures in PBEsol, relaxed in VASP, given its energies by single points in our DFT code, corrected for its size, and set against HSE06's band edges", "program": "VASP 6.6.1 for the supercells' structures, with our DFT code for their energies, our DFT code for the band edges and the permittivity, and pydefect 0.10.1 for the correction", "known_error": "Twenty donors' levels were 0.15 eV from measured ones on average, but the seven deeper than 0.1 eV were 0.4 off and the worst 1.4, and localised holes were up to 0.8 eV too deep; formation energies were 0.5 eV off for Schottky and Frenkel pairs, nearly all in halides, and a like calculation of neutral oxygen vacancies was 0.8 eV off. All those tests but the oxygen vacancies' had VASP's energies for the supercells, and not our DFT code's. The cells weren't relaxed again in our DFT code, which would usually change the energies only slightly."}, "notes": ["Charges from +1 to −1 were calculated, in a supercell of 56 atoms whose images lie 10.4 Å apart. There, at one mean-value k-point, away from Γ, VASP relaxed eight defect structures with PBEsol, and then, with r²SCAN, the best at each charge that the defect held. A relaxation stops, often at its first step in the second functional, once it is predicted to gain under 4 meV more in the first or 8 meV in the second, and that gain is counted. One that runs out of steps may have up to 50 meV left. The size correction (after Kumagai and Oba) uses a static permittivity of 10.3 to 11.8 by axis.", "The remaining notes are on the crystal's structure and ground state.", "The gap in r²SCAN is typically 20 to 30% too narrow, by our tests."], "caution": "Some of these results are doubtful; see the notes after them.", "values": {"host_band_gap_eV": 3.63, "stable_charges": [1, 0, -1], "transition_levels": [{"charges": "+1/0", "above_valence_band_eV": null, "below_conduction_band_eV": null}, {"charges": "0/-1", "above_valence_band_eV": 1.52, "below_conduction_band_eV": 2.11, "kind": "hole localised at the defect"}], "formation_energy_with_fermi_level_at_valence_band_top_eV": {"+1": 0.83, "0": 1.57, "-1": 3.09}, "formation_energy_with_fermi_level_in_mid_gap_eV": 1.28, "growth_for_these_energies": {"favours_the_defect": "most", "chemical_potentials_from_elements_at_0_K_eV": {"Sn": -0.88, "Sb": 0.0}, "in_equilibrium_with": ["elemental Sb", "solid ZnO from the Materials Project", "solid SnO₂ from the Materials Project"]}, "unpaired_electrons": {"+1": 0, "0": 1, "-1": 0}}, "structure": {"cell": {"a": 8.559, "c": 5.949}, "sites": [["Zn", "4d", 0, 0.5, 0.25], ["Sb", "8h", 0.1633, 0.1782, 0], ["O", "8g", 0.1806, 0.6806, 0.25], ["O", "8h", 0.138, 0.4043, 0]], "relaxed_in": "r²SCAN", "starting_structure": "a measured one from the Crystallography Open Database"}, "ground_state": {"method": "r²SCAN", "program": "our DFT code", "energy_above_hull_meV_per_atom": 0, "magnetic_order": "none"}, "notes_on_the_results": {"notes": ["Aligned by the mean electrostatic potential, HSE06's valence-band top lies 0.43 eV below r²SCAN's, and its conduction-band bottom 0.18 eV above r²SCAN's, whose gap is 3.02 eV with the supercell's settings. These values leave out spin–orbit coupling, which hardly changes the ground state's gap. Unless it is said below, a deep level stays put while those edges move, so its depth changes by that edge's shift.", "The formation energies and levels are from single points in our DFT code with r²SCAN, at the same k-point, on the structures that VASP relaxed: the perfect cell's and the defect's at charges of +1, 0 and −1, and also as the trapped hole distorts it. The elements' energies are our DFT code's too, as the chemical potentials are. The structures, the spins, the orbitals that decide which states count and the relaxation that follows a capture are VASP's. So are r²SCAN's own gap and band edges above, and the energy by which the perfect crystal traps a carrier, which therefore compares only roughly with the energies here.", "The level (+1/0) isn't settled, since if the localised hole comes out too deep, it comes out too near the valence band. The crossing (+1/−1) doesn't depend on that, and lies 1.13 eV above the valence-band top. At the level (0/−1) the hole is localised on a single Sn (one with 3 O neighbours). Its energy is taken from the orbital that it empties, in the distorted cell with that orbital filled, since r²SCAN would spread it out, and moves with the valence-band top from r²SCAN to HSE06. In our tests holes that spread this far over their neighbours came out 0.2 to 0.3 eV too deep in a cell of the usual size.", "At a charge of −1, it has 3 O at 2.08 to 2.11 Å, where Sb had 3 O at 1.95 to 2.00 Å. At a charge of +1, it has 4 O at 1.96 to 2.12 Å, where Sb had 3 O at 1.95 to 2.00 Å, and lies 0.5 Å off the site. At a charge of 0 the defect has the localised hole. 44% of its orbital is on one Sn, with 30% in all on three O nearby. The Sn's 3 bonds to O, of 2.08 to 2.11 Å, shorten by 0.09 Å. The Sn moves 0.21 Å relative to those neighbours.", "The following capture's numbers are only for information, and aren't settled, since the carrier is loosely trapped, and in GaN such a one's emission came out 0.8 eV too low. At a charge of 0 the defect can capture an electron from the conduction-band bottom, which frees 2.11 eV. The atoms then move, by 3.1 amu^½ Å in mass-weighted distance, and give 0.70 eV to phonons, so the emission peaks at 1.40 eV. Of that relaxation, 0.27 eV is the correction for the cell's size, mostly for the ions' polarisation beyond it. The motion and its forces are only those within the cell. By the forces that set off that motion, the phonons' mean energy is 55 meV, and so the Huang–Rhys factor is 13. That makes the band 0.46 eV wide at half its height in the cold, and 0.52 eV at 300 K. The two states' parabolas cross 0.70 eV up, which is the classical barrier to capture without light. Any error in HSE06's gap passes into these energies.", "By this method a hole also traps itself in the perfect crystal, by 0.32 eV, so no more than the rest of its depth binds it to the defect.", "These numbers aren't settled, and are only for information. Counted from the valence-band top, the runs put the level (+1/0) at 0.74 eV.", "O₂ is taken as no richer than at 1000 K and 1 bar, and all else is at 0 K. With the Fermi level less than 0.53 eV below the conduction-band bottom its energy is below zero, so it would form until it had pushed the Fermi level back.", "Only the nearest neighbours are listed, so longer bonds may be left out. HSE06 often makes so wide a gap too narrow, by a few tenths of an eV or, in the widest, by over 2 eV, so levels may lie further from one edge or both than is given, and one just inside the true gap may be missed. The edges' error also passes into the formation energies of charged states, and of those with a shallow or localised carrier.", "The remaining notes are on the crystal's structure and ground state.", "Learned potentials relaxed some other structures of this formula and put them higher, and DFT didn't calculate them, so one may still be lower."]}, "run_times": {"this_property": ["Our DFT code, r²SCAN single point (28 atoms, 24 k-points): 15 s on 4 vCPUs (AMD EPYC).", "Our DFT code, HSE06 single point with band energies (28 atoms, 16 k-points, bands at 2 k-points): 1.8 min on 16 vCPUs (AMD EPYC).", "Our DFT code, r²SCAN single point with band energies (28 atoms, 54 k-points, bands at 4 k-points): 21 s on 4 vCPUs (AMD EPYC).", "Our DFT code, r²SCAN DFPT Γ-point phonons, permittivity and Born charges with their ground state (28 atoms, 24 k-points, further k-points of its own for the field's response): 74 s on 16 vCPUs (AMD EPYC).", "pydefect, finite-size charge corrections, 15 runs: 2 to 3 s each on 4 vCPUs (AMD EPYC), summing to 36 s.", "Our DFT code, r²SCAN single point, 5 runs (56 atoms, 1 k-point): from 15 s to 37 s (both of those: charged cell) on 4 vCPUs (Intel Xeon), summing to 1.9 min.", "Our DFT code, r²SCAN single point with band energies (28 atoms, 54 k-points, bands at 12 k-points): 39 s on 4 vCPUs (Intel Xeon).", "Its runs, timed or not, include those on the perfect crystal, and any on an element, but not those behind its hull of competing phases."]}}